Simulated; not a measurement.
{"formula": "Ni3Cu4Zn2", "space_group": "C2/m", "property": "Bader charges", "method": {"name": "r²SCAN, with Bader's analysis of the density", "program": "our DFT code", "known_error": "In our tests on over 100 crystals, our DFT code's and VASP's mean charges of an element differed by 0.01 e in the median, and by about 0.3 e at most, in perchlorates, where our DFT code's match a calculation with all the electrons."}, "notes": ["A Bader charge is not an oxidation state: in a salt it's usually smaller, and in an alloy it also counts how the atoms share the space.", "Our own script averages the atoms' charges, and gives any maximum of the density on a bond between two like atoms of a non-metal or metalloid to those atoms.", "Electrons between the atoms, as in an electride, count as an atom's unless the density has a maximum there."], "values": {"mean_charges_e": {"Ni": -0.13, "Cu": -0.03, "Zn": 0.27}, "mean_basin_volumes_Å3": {"Ni": 11.6, "Cu": 11.4, "Zn": 11.1}}, "structure": {"cell": {"a": 7.977, "b": 3.586, "c": 7.567, "beta": 108.77}, "sites": [["Ni", "2a", 0, 0, 0], ["Ni", "4i", 0.3346, 0, 0.4451], ["Cu", "4i", 0.0023, 0, 0.3373], ["Cu", "4i", 0.3341, 0, 0.111], ["Zn", "4i", 0.3319, 0, 0.7745]], "relaxed_in": "r²SCAN", "starting_structure": "a calculated one from the Alexandria database"}, "ground_state": {"method": "r²SCAN", "program": "our DFT code", "energy_above_hull_meV_per_atom": 47, "magnetic_order": "none"}, "run_times": {"this_property": ["Our DFT code, r²SCAN single point with Bader charges (9 atoms, 980 k-points): 25 s on 16 vCPUs (AMD EPYC)."]}}